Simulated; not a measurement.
{"formula": "CuAl2O4", "space_group": "Fd-3m", "property": "lattice thermal conductivity", "of": {"temperature_K": 300}, "method": {"name": "harmonic phonons by finite displacements in r²SCAN", "program": "Our DFT code for the forces and phonopy 4.13 for the interpolation, with our own scripts for the force constants and sums", "known_error": "In our tests of r²SCAN, 11 of 136 crystals with a measured structure had an imaginary mode, and in 7 crystals whose lowest mode was at 20i to 73i cm⁻¹, VASP's lay within 9 cm⁻¹ of it."}, "notes": ["Its magnetic state has less symmetry than its space group, as has any distortion that comes with it, which can split modes, and where it makes two kinds of one named point, the softer is listed.", "The remaining notes are on the crystal's structure and ground state.", "A real form can lie above another if it is made at high pressure or temperature. DFT can also misrank two forms, as r²SCAN puts rutile above anatase, and hcp Co above bcc.", "r²SCAN can choose the wrong magnetic order, or give one to a crystal that really has none."], "caution": "Some of these results are doubtful; see the notes after them.", "values": {"conductivity_W_per_m_K": null}, "structure": {"origin_choice": 2, "cell": {"a": 8.079}, "sites": [["Cu", "8a", 0.125, 0.125, 0.125], ["Al", "16d", 0.5, 0.5, 0.5], ["O", "32e", 0.2643, 0.2643, 0.2643]], "relaxed_in": "r²SCAN", "starting_structure": "a calculated one from the Materials Project"}, "ground_state": {"method": "r²SCAN", "program": "our DFT code", "energy_above_hull_meV_per_atom": 73, "magnetic_order": "antiferromagnetic"}, "notes_on_the_results": {"notes": ["No conductivity was calculated, since the Boltzmann equation needs every phonon to be real.", "With so small a gap the electrons are smeared by 0.15 eV, as a metal's are, which can put some of them across it.", "There are imaginary modes at 4 of the 6 wavevectors that were calculated. The lowest calculated mode is 166i cm⁻¹ at X. It has 73% of its kinetic energy on O and 23% on Al, and moves the atoms mostly across the wavevector. O moves furthest. So the crystal would distort at 0 K, unless zero-point motion prevents it. Heat can make such a structure stable, which harmonic phonons can't show.", "The remaining notes are on the crystal's structure and ground state.", "Another structure of this formula, one from the Materials Project in space group Cm, lies 8 meV per atom below the crystal.", "A distortion to a lower symmetry strains the crystal by up to 2.4% and shifts atoms by up to 0.05 Å, which is averaged out in the structure that is given.", "Without a U, the gap in r²SCAN of a compound with moments on an open d shell can be several times too narrow."]}, "run_times": {"this_property": ["Our DFT code, r²SCAN single point, 119 runs (spin-polarised): from 43 s (28 atoms, 192 k-points) to 6.4 min (56 atoms, 96 k-points) on 16 vCPUs, summing to 4.9 h.", "phonopy, phonon spectrum and thermal properties from given force constants (14 atoms): 4 s on 4 vCPUs (AMD EPYC).", "phonopy, phonon density of states from given force constants (14 atoms): 2 s on 4 vCPUs (AMD EPYC).", "Together these used 78 vCPU-hours."]}}